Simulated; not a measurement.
{"material": "Mo(110) on ZnAl₂O₄(001) (spinel structure)", "family": "metal films on oxides and halides", "design": {"metal": "Mo(110)", "substrate": "ZnAl2O4(001)"}, "interface": "Mo(110) on ZnAl₂O₄(001) (spinel structure)", "metal_structure": "bcc", "model": "A clean film on a clean face, at 0 K. It is strained to a common cell with at least six of its atoms to a layer, and never to a smaller one or a multiple of that, even where the two lattices match, so it usually meets the face at many different sites. The work of adhesion is the work to part them, or twice the metal's surface energy if that is less. The contact angle follows from it by the Young–Dupré equation.", "method": "r²SCAN+rVV10 with PAW at 450 eV, in the DFT code. The learned potential PET-MAD searched for the face's reconstruction and the film's placing, and DFT relaxed the lowest that it found, with the ceramic's lower half held and the film's outer layers rigid. There is no dipole correction. Each material's crystal and surface energy, and an insulator's band edges, were calculated once beforehand, and aren't among this design's timed runs.", "check_against_measurements": {"summary": "The work of adhesion was compared with published wetting, mostly read at second hand (Harding 1970, Ogino 1973, Li 1992, Gladkikh 2015, and others). Nearly all is of liquid drops, whose works were divided by 0.78, the median ratio of the liquids' measured tensions to the calculated surface energies. On 46 pairs, changes were 0.73 J/m² off, against 0.84 for predicting none, but changes of substrate alone were no better than predicting none, and Fe, Co and Ni on silica came out about 1 J/m² too low. So the least change is supported only for a change of metal. A single contact angle, fitted to all pairs, does better, at 0.60. Pairs that reacted in the laboratory were left out, though some are allowed here, such as Ti on MgO. The angle was not scored, and the height and the barrier are unchecked. Three pairs that were found later, on Y₂O₃ and BaTiO₃, were missed by 0.4 to 0.6 J/m², and leave those figures nearly as they are. Only 16 of the listed crystals were compared, so the rest are unchecked, as are films of Sb, Bi and compounds.", "properties": {"work of adhesion": {"bar": "missed, with an error in a change of 0.73 J/m² where at most 0.45 was allowed, and 73% of signs right where 80% were needed", "least_change_taken_as_resolved": "0.8 J/m²"}}, "failed": {"a work of adhesion's change between two substrates": "an error in a change of 0.68 J/m², against a bar of 0.45 and 0.60 for predicting no change"}}, "warnings": ["This face is polar, so half of its outermost plane was moved to the slab's other side. A real one may be compensated otherwise."], "work_of_adhesion_J_per_m2": 1.24, "work_to_part_J_per_m2": 1.24, "work_to_part_before_sides_relax_J_per_m2": 1.66, "work_to_part_by_PET_MAD_J_per_m2": 0.86, "given_back_as_sides_relax_J_per_m2": {"film": 0.12, "ceramic": 0.3}, "contact_angle_degrees": 129, "metal_surface_energy_J_per_m2": 3.37, "ceramic_surface_energy_mean_of_both_faces_J_per_m2": 1.85, "first_layer_above_highest_ceramic_atom_angstrom": 2.16, "first_layer_to_nearest_ceramic_atom": {"Mo–Zn": {"least_angstrom": 2.69, "mean_angstrom": 3.31, "film_atoms": 9, "film_atoms_near_the_least": 3, "near_means_within_angstrom": 0.35}, "Mo–O": {"least_angstrom": 2.29, "mean_angstrom": 2.66, "film_atoms": 9, "film_atoms_near_the_least": 5, "near_means_within_angstrom": 0.35}, "Mo–Al": {"least_angstrom": 2.76, "mean_angstrom": 3.12, "film_atoms": 9, "film_atoms_near_the_least": 6, "near_means_within_angstrom": 0.35}}, "in_the_top_angstrom_of_a_cell_of_the_bare_face": "8 O, 2 Zn and 4 Al", "area_angstrom2": 65.0, "film_principal_strains": [0.047, -0.0129], "angle_as_laid_between_film_shortest_in_plane_bond_and_face_shortest_repeat_degrees": 0.0, "k_mesh": [3, 3, 1], "electron_barrier_with_HSE06_edges_eV": 2.21, "ceramic_HSE06_gap_on_its_mesh_eV": 6.05, "barrier_range_over_the_middle_atoms_eV": 1.07, "barrier_definition": "The bulk's HSE06 conduction edge, lined up on the electrostatic potential at the slab's middle atoms, less the slab's r²SCAN+rVV10 Fermi level. The range is the span of those atoms' line-ups. That span is between single sites of a thin, relaxed slab, and isn't the mean's error. In 173 test designs the innermost atoms alone moved the mean by at most about 0.25 eV.", "bulk_HSE06_and_r2SCAN_edges_seconds_on_16_CPUs": 11, "structure_relaxed_by_PET_MAD": {"cell_angstrom": [[5.701, 5.701, 0.0], [-5.701, 5.701, 0.0], [0.0, 0.0, 26.336]], "elements": ["Zn", "O", "O", "O", "O", "Al", "Al", "Al", "Al", "O", "O", "O", "O", "Zn", "Zn", "O", "O", "O", "O", "Al", "Al", "Al", "Al", "O", "O", "O", "O", "Zn", "Zn", "O", "O", "O", "O", "Al", "Al", "Al", "Al", "O", "O", "O", "O", "Zn", "Zn", "O", "O", "O", "O", "Al", "Al", "Al", "Al", "O", "O", "O", "O", "Zn", "Mo", "Mo", "Mo", "Mo", "Mo", "Mo", "Mo", "Mo", "Mo", "Mo", "Mo", "Mo", "Mo", "Mo", "Mo", "Mo", "Mo", "Mo", "Mo", "Mo", "Mo", "Mo", "Mo", "Mo", "Mo", "Mo", "Mo", "Mo", "Mo", "Mo", "Mo", "Mo", "Mo", "Mo", "Mo", "Mo"], "positions_angstrom": [[-1.383, 1.423, 5.756], [-0.003, 11.272, 5.501], [0.003, 5.433, 5.569], [-0.006, 8.817, 5.57], [0.001, 2.979, 5.5], [-1.391, 9.946, 5.832], [-1.383, 4.301, 5.815], [1.389, 4.306, 5.831], [1.381, 9.949, 5.815], [2.937, 5.52, 5.778], [-2.939, 5.522, 5.758], [2.761, 3.028, 5.777], [-2.764, 3.028, 5.759], [1.392, 1.43, 5.75], [-0.0, 7.126, 6.504], [1.598, 4.288, 7.665], [-4.108, 4.261, 7.643], [4.101, 4.26, 7.666], [-1.594, 4.288, 7.643], [-2.833, 8.549, 7.783], [2.829, 8.551, 7.751], [2.831, 5.701, 7.784], [-2.83, 5.699, 7.75], [-1.552, 7.122, 7.805], [4.068, 7.128, 7.784], [-4.069, 7.121, 7.783], [1.55, 7.128, 7.806], [-0.0, 9.976, 8.729], [-0.0, 4.276, 8.729], [-2.862, 8.341, 9.707], [2.848, 8.426, 9.627], [-2.856, 5.837, 9.651], [2.846, 5.899, 9.688], [-4.286, 7.119, 9.633], [1.414, 7.13, 9.688], [-1.424, 7.123, 9.704], [-1.432, 1.42, 9.66], [-0.005, 2.675, 9.829], [0.005, 8.404, 9.853], [0.061, 0.151, 9.854], [-0.05, 5.856, 9.851], [2.87, 5.786, 11.862], [-2.848, 4.264, 10.81], [-1.279, 7.204, 11.677], [-1.289, 1.374, 11.57], [1.232, 1.498, 11.756], [1.258, 7.084, 11.599], [0.098, 11.404, 11.715], [-0.022, 5.674, 11.716], [0.061, 8.547, 11.73], [-0.09, 2.851, 11.697], [1.292, 4.301, 11.864], [1.285, 9.942, 11.971], [-1.166, 10.0, 12.059], [-1.224, 4.269, 11.927], [2.794, 2.888, 11.757], [2.604, 11.627, 14.298], [1.431, 9.126, 14.222], [5.844, 12.342, 14.397], [0.722, 13.467, 14.297], [-0.759, 10.924, 14.311], [3.948, 14.176, 14.245], [4.506, 9.739, 14.171], [-2.424, 12.928, 14.282], [1.779, 16.024, 14.155], [4.182, 11.928, 16.369], [2.924, 9.41, 16.385], [1.673, 6.877, 16.397], [2.3, 13.873, 16.361], [1.022, 11.295, 16.379], [-0.234, 8.806, 16.414], [0.381, 15.73, 16.384], [-0.873, 13.222, 16.376], [-2.168, 10.673, 16.396], [2.604, 11.631, 18.613], [1.337, 9.098, 18.613], [5.771, 12.265, 18.613], [0.704, 13.531, 18.613], [-0.563, 10.998, 18.613], [3.87, 14.165, 18.613], [4.504, 9.731, 18.613], [-2.464, 12.898, 18.613], [1.97, 16.065, 18.613], [4.187, 11.948, 20.836], [2.92, 9.414, 20.836], [1.654, 6.881, 20.836], [2.287, 13.848, 20.836], [1.02, 11.314, 20.836], [-0.247, 8.781, 20.836], [0.387, 15.748, 20.836], [-0.88, 13.215, 20.836], [-2.147, 10.681, 20.836]]}, "structure_relaxed_by_DFT": {"cell_angstrom": [[5.701, 5.701, 0.0], [-5.701, 5.701, 0.0], [0.0, 0.0, 26.336]], "elements": ["Zn", "O", "O", "O", "O", "Al", "Al", "Al", "Al", "O", "O", "O", "O", "Zn", "Zn", "O", "O", "O", "O", "Al", "Al", "Al", "Al", "O", "O", "O", "O", "Zn", "Zn", "O", "O", "O", "O", "Al", "Al", "Al", "Al", "O", "O", "O", "O", "Zn", "Zn", "O", "O", "O", "O", "Al", "Al", "Al", "Al", "O", "O", "O", "O", "Zn", "Mo", "Mo", "Mo", "Mo", "Mo", "Mo", "Mo", "Mo", "Mo", "Mo", "Mo", "Mo", "Mo", "Mo", "Mo", "Mo", "Mo", "Mo", "Mo", "Mo", "Mo", "Mo", "Mo", "Mo", "Mo", "Mo", "Mo", "Mo", "Mo", "Mo", "Mo", "Mo", "Mo", "Mo", "Mo", "Mo"], "positions_angstrom": [[-1.383, 1.423, 5.756], [-0.003, 11.272, 5.501], [0.003, 5.433, 5.569], [-0.006, 8.817, 5.57], [0.001, 2.979, 5.5], [-1.391, 9.946, 5.832], [-1.383, 4.301, 5.815], [1.389, 4.306, 5.831], [1.381, 9.949, 5.815], [2.937, 5.52, 5.778], [-2.939, 5.522, 5.758], [2.761, 3.028, 5.777], [-2.764, 3.028, 5.759], [1.392, 1.43, 5.75], [-0.0, 7.126, 6.504], [1.598, 4.288, 7.665], [-4.108, 4.261, 7.643], [4.101, 4.26, 7.666], [-1.594, 4.288, 7.643], [-2.833, 8.549, 7.783], [2.829, 8.551, 7.751], [2.831, 5.701, 7.784], [-2.83, 5.699, 7.75], [-1.552, 7.122, 7.805], [4.068, 7.128, 7.784], [-4.069, 7.121, 7.783], [1.55, 7.128, 7.806], [0.0, 9.976, 8.729], [0.0, 4.276, 8.729], [-2.863, 8.346, 9.676], [2.842, 8.42, 9.617], [-2.861, 5.838, 9.64], [2.844, 5.894, 9.671], [-4.288, 7.115, 9.643], [1.415, 7.115, 9.688], [-1.428, 7.122, 9.709], [-1.438, 1.408, 9.667], [-0.006, 2.667, 9.804], [0.002, 8.401, 9.834], [0.061, 0.144, 9.851], [-0.06, 5.859, 9.838], [2.858, 5.908, 11.996], [-2.852, 4.255, 10.806], [-1.303, 7.226, 11.661], [-1.28, 1.388, 11.547], [1.245, 1.504, 11.74], [1.243, 7.088, 11.578], [0.101, 11.411, 11.71], [-0.033, 5.67, 11.697], [0.06, 8.548, 11.694], [-0.08, 2.872, 11.66], [1.271, 4.29, 11.811], [1.286, 9.932, 11.969], [-1.156, 9.978, 12.083], [-1.234, 4.277, 11.9], [2.8, 2.995, 11.676], [2.638, 11.641, 14.278], [1.42, 9.152, 14.193], [5.894, 12.352, 14.347], [0.692, 13.464, 14.248], [-0.742, 10.907, 14.287], [3.925, 14.151, 14.198], [4.535, 9.708, 14.169], [-2.449, 12.96, 14.293], [1.827, 16.001, 14.146], [4.2, 11.955, 16.352], [2.947, 9.441, 16.376], [1.686, 6.907, 16.363], [2.299, 13.847, 16.352], [1.035, 11.298, 16.357], [-0.23, 8.808, 16.385], [0.386, 15.727, 16.355], [-0.868, 13.205, 16.356], [-2.18, 10.64, 16.371], [2.609, 11.629, 18.567], [1.343, 9.095, 18.567], [5.776, 12.262, 18.567], [0.709, 13.529, 18.567], [-0.558, 10.996, 18.567], [3.876, 14.163, 18.567], [4.51, 9.729, 18.567], [-2.458, 12.896, 18.567], [1.976, 16.063, 18.567], [4.193, 11.946, 20.79], [2.926, 9.412, 20.79], [1.659, 6.878, 20.79], [2.293, 13.846, 20.79], [1.026, 11.312, 20.79], [-0.241, 8.779, 20.79], [0.392, 15.746, 20.79], [-0.874, 13.212, 20.79], [-2.141, 10.679, 20.79]]}, "run_times": ["search of a film's placings with PET-MAD (92 atoms): 66 s on 16 vCPUs (AMD EPYC).", "r²SCAN+rVV10 relaxation of a slab, 5 runs (36 to 92 atoms): 17 to 164 s each on 16 vCPUs (AMD EPYC).", "r²SCAN+rVV10 levels of a slab (92 atoms): 49 s on 16 vCPUs (Intel Xeon)."]}